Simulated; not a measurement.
{"formula": "U3VSb5", "space_group": "P6_3/mcm", "property": "orbital make-up of the electronic states", "method": {"name": "r²SCAN, with Löwdin's projections of the states", "program": "our DFT code", "known_error": "In our tests on 61 crystals, our DFT code and VASP agreed within 0.05 eV on a centre and 1 point on a share nine times in ten, but another choice of orbitals often changes a share by 10 to 60% of itself, and typically moves a centre by 0.1 eV, or by 0.3 for an early metal's d and 0.7 for a metal's p."}, "notes": ["Our DFT code projects the states on free atoms' orbitals, made orthogonal by Löwdin's method, and our own script averages over energy, so counts and shares are approximate.", "A shell's centre is the mean energy of the middle 80% of its filled states, over all its element's atoms, and its marks are the means around their 10% and 90% points. Its count includes its share of the bonds, so a formally empty shell has one too.", "Energies are from the Fermi level, and states are counted down to −12 eV, or −17 for U 6d, V 3d, Sb 5s and Sb 5p. A shell may have gaps between its marks, so its centre is a mean and needn't be a level. Weight in a distant band can pull a mark far out, and the centre too.", "In reality the 5f states of U are much changed by spin–orbit coupling and by correlation, which are left out, so their figures are only a rough guide.", "Densities of states are of both spins, and are converged to about 5%, except beside narrow peaks and in dips. Those at the Fermi level are averaged over about 0.1 eV, so beside a steep edge they take in its tail.", "The rest of the states lies in shells that aren't named, such as most elements' outer s, or in no orbital, as between the atoms. Most metals' empty p shells aren't projected on, so their neighbours' counts and shares take in part of that weight.", "The d shell of U is wide enough to take in part of the neighbours' states, so its weight in the filled states and at the Fermi level can be too high.", "These states are calculated without spin–orbit coupling, which would split Sb 5p.", "The remaining notes are on the crystal's structure and ground state.", "A partly filled 5f shell has several states in r²SCAN, and a calculation can end in one that is up to 0.1 eV per atom above the lowest, with another gap and another ranking of the magnetic orders. In our tests, r²SCAN's volumes for metals with moments on uranium ran from 4% too small to 7% too large.", "DFT can miss strong correlation in the 5f bands of uranium, so the real states at the Fermi level may be quite different.", "r²SCAN can give a metal moments that are too large, or that the real one lacks, and can choose the wrong order."], "caution": "The crystal's structure or ground state is in some doubt; see the notes after the results.", "values": {"filled_shells": {"U 6d": {"electrons_per_atom": 2.6, "centre_eV": null, "lower_mark_eV": null, "upper_mark_eV": -0.9}, "U 5f": {"electrons_per_atom": 3.1, "centre_eV": -0.74, "lower_mark_eV": -2.0, "upper_mark_eV": -0.2}, "V 3d": {"electrons_per_atom": 3.9, "centre_eV": -1.54, "lower_mark_eV": -3.6, "upper_mark_eV": -0.4}, "Sb 5s": {"electrons_per_atom": 1.5, "centre_eV": -9.5, "lower_mark_eV": -10.7, "upper_mark_eV": -6.6}, "Sb 5p": {"electrons_per_atom": 3.4, "centre_eV": -2.83, "lower_mark_eV": -4.9, "upper_mark_eV": -1.0}}, "states_at_the_fermi_level_per_eV_per_atom": 0.59, "mean_states_per_eV_per_atom_in_ranges_from_the_fermi_level": {"−1.5 to 0 eV": 1.08, "−0.3 to 0 eV": 0.76, "0 to 0.3 eV": 0.51, "0 to 1.5 eV": 1.34}, "shares_at_the_fermi_level_percent": {"U 5f": 55, "Sb 5p": 21, "U 6d": 11, "V 3d": 10, "Sb 5s": 1, "the rest": 3}, "states_at_the_fermi_level_per_eV_per_atom_of_its_element": {"U 6d": 0.19, "U 5f": 0.98, "V 3d": 0.51, "Sb 5s": 0.014, "Sb 5p": 0.22}}, "structure": {"cell": {"a": 9.244, "c": 6.211}, "sites": [["U", "6g", 0.387, 0, 0.25], ["V", "2b", 0, 0, 0], ["Sb", "4d", "1/3", "2/3", 0], ["Sb", "6g", 0.744, 0, 0.25]], "relaxed_in": "r²SCAN", "starting_structure": "a calculated one from the Materials Project"}, "ground_state": {"method": "r²SCAN", "program": "our DFT code", "energy_above_hull_meV_per_atom": 0, "magnetic_order": "ferromagnetic"}, "notes_on_the_results": {"notes": ["Part of U 6d lies far down, among the s bands, which pull its lower mark down to −9.4 eV, and can pull its centre too, which comes out at −3.46 eV, so neither is given as a value.", "Within 1.5 eV of the Fermi level the density of states, per eV and atom and averaged over about 0.1 eV, is highest (3.07) at +1.35 eV. Within 1.5 eV of the Fermi level it is lowest (0.51) at +0.20 eV.", "The remaining notes are on the crystal's structure and ground state.", "The ground state's moments on uranium are the spins alone, without the orbital moments that spin–orbit coupling brings. The real moments on uranium, and their order, may be quite different, and in many such metals they vanish."]}, "run_times": {"this_property": ["Our DFT code, r²SCAN single point with density of states (18 atoms, 150 k-points, 704-point k-mesh for the density of states, spin-polarised): 1.8 min on 16 vCPUs (AMD EPYC)."]}}